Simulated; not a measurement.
{"formula": "La3Rh4Bi2Sb2", "space_group": "P-3m1", "property": "electric field gradients and quadrupole couplings", "method": {"name": "r²SCAN", "program": "dft", "known_error": "In our tests on 74 crystals, 83 quadrupole couplings of various elements lay typically 10% from the measured ones, and within 25% four times in five, though small ones can be far off."}, "notes": ["The gradients are for atoms at rest. Vzz is the tensor's principal value of largest size. A coupling is the size of eQVzz/h, for the isotope's tabulated quadrupole moment Q (Stone, IAEA, INDC(NDS)-0833, 2021, and for Bi arXiv:2503.19488). A site's number counts its element's sites in the structure's order. The gradients are calculated with harder PAW data than usual, which can change the gradients at elements other than Bi by about a tenth.", "Spin–orbit coupling is left out, which can move the gradients at and beside Bi and Sb. In our tests it moved some heavy elements' by next to nothing, and Bi's in Bi₂Se₃ by over half."], "structure": {"cell": {"a": 4.66, "c": 14.157}, "sites": [["La", "1a", 0, 0, 0], ["La", "2c", 0, 0, 0.2764], ["Rh", "2d", "1/3", "2/3", 0.1281], ["Rh", "2d", "1/3", "2/3", 0.626], ["Bi", "2d", "1/3", "2/3", 0.4311], ["Sb", "2d", "1/3", "2/3", 0.8471]], "relaxed_in": "r²SCAN", "starting_structure": "a calculated one from the Alexandria database"}, "values": {"sites": {"La1": {"Vzz_1e21_V_per_m2": -4.0, "asymmetry": 0.0, "isotope": "139La", "quadrupole_coupling_size_MHz": 19.9, "highest_NQR_line_MHz": 4.27}, "La2": {"Vzz_1e21_V_per_m2": 1.84, "asymmetry": 0.0, "isotope": "139La", "quadrupole_coupling_size_MHz": 9.19, "highest_NQR_line_MHz": 1.97}, "Rh1": {"Vzz_1e21_V_per_m2": 10.4, "asymmetry": 0.0}, "Rh2": {"Vzz_1e21_V_per_m2": -0.94, "asymmetry": 0.0}, "Bi": {"Vzz_1e21_V_per_m2": -18.9, "asymmetry": 0.0, "Vzz_axis": "along c (towards a neighbouring Rh)", "isotope": "209Bi", "quadrupole_coupling_size_MHz": 193, "highest_NQR_line_MHz": 32.2}, "Sb": {"Vzz_1e21_V_per_m2": 8.43, "asymmetry": 0.0, "isotope": "121Sb", "quadrupole_coupling_size_MHz": 111, "highest_NQR_line_MHz": 33.2}}}, "ground_state": {"method": "r²SCAN", "program": "dft", "energy_above_hull_meV_per_atom": 107, "magnetic_order": "none"}, "notes_on_the_results": {"notes": ["By Löwdin's projections, Bi's p orbital along the axis of Vzz holds 1.08 electrons, and the two across it 1.05 each on average. These counts move charge from anions to cations, so they compare only between sites with like neighbours, and to about 0.03 electron. In our tests an imbalance of under 0.2 electron followed the gradient poorly.", "At La1, La2, Rh1, Rh2 and Sb, a coarser mesh of k-points may change the gradient by up to a quarter, or by 0.04 × 10²¹ V/m² where it is small."]}, "run_times": {"this_property": ["r²SCAN single point with electric field gradients (11 atoms, 960 k-points, 800 eV cutoff): 1.9 min on 16 vCPUs (Intel Xeon).", "r²SCAN single point with electric field gradients (11 atoms, 432 k-points, 800 eV cutoff): 3.5 min on 4 vCPUs (Intel Xeon).", "r²SCAN single point (11 atoms, 432 k-points): 57 s on 4 vCPUs (Intel Xeon).", "Together these used 49 vCPU-minutes."]}}